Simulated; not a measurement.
{"formula": "La6PdTe2", "space_group": "P-62m", "property": "magnetic moments under pressure", "method": {"name": "r²SCAN+rVV10, from cells of slightly less and more volume with the shape and atoms relaxed, at 0 K", "program": "dft", "known_error": "In our tests of r²SCAN on three strongly magnetic metals, the net moment's fall with pressure was within 12% of the measured one in two of them, but three times too small in YFe₂, and in 29 crystals whose d ln m/d ln V was 1 or more, another meta-GGA found no magnetic order in half, and typically differed by a factor of two in the rest."}, "notes": ["The values leave out spin–orbit coupling."], "caution": "The crystal's structure or ground state is in some doubt; see the notes after the results.", "values": {"log_moment_slope_with_log_volume": 3.07, "hydrostatic_bulk_modulus_GPa": 49.1}, "structure": {"cell": {"a": 8.864, "c": 4.104}, "sites": [["La", "3f", 0.4195, 0, 0], ["La", "3g", 0.754, 0, 0.5], ["Pd", "1a", 0, 0, 0], ["Te", "2d", "1/3", "2/3", 0.5]], "relaxed_in": "r²SCAN+rVV10", "starting_structure": "a calculated one from the Alexandria database"}, "ground_state": {"method": "r²SCAN+rVV10", "program": "dft", "energy_above_hull_meV_per_atom": 13, "magnetic_order": "ferrimagnetic", "kind_of_order_is_decided_in_this_method": false}, "notes_on_the_results": {"notes": ["With 2% less and more volume (steps of 0.02 in ln V), and the shape and atoms relaxed, in the same magnetic order, the pressure changes by +1.01 and −0.95 GPa, which is a bulk modulus of 49.1 GPa. Each 1% of volume changes a by 0.31% and c by 0.38%.", "The integral of the spin density's size, which is 0.29 μB per atom, changes by −6.88% when squeezed and by +5.42% when stretched, so d ln m/d ln V is 3.07. The net moment changes by +0.020 and −0.008 μB per formula unit.", "The remaining notes are on the crystal's structure and ground state.", "Learned potentials relaxed some other structures of this formula and put them higher, and DFT didn't calculate them, so one may still be lower.", "The magnetic order is undecided, since a rougher run with opposed spins, which are slight within the atomic spheres, ended near or below parallel spins and wasn't followed up. DFT often gives a metal weak moments that the real one lacks, so this one's may not be real.", "In its magnetic order, a distortion shifts atoms by up to 0.02 Å, which is averaged out in the structure that is given."]}, "run_times": {"this_property": ["r²SCAN+rVV10 relaxation in a fixed cell, 7 runs (18 atoms, 180 k-points, spin-polarised): from 21 min (3 steps) to 41 min (4 steps) on 16 vCPUs (Intel Xeon), summing to 2.9 h."]}}